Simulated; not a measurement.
{"title": "Electromigration barriers: the Cu adatom on CuAl(20-1)", "crystal": {"formula": "CuAl", "structure": "space group C2/m", "space group": "C2/m (12)", "r²SCAN conventional cell's edges in Å, and its angles": [11.975, 4.066, 6.854, 90.0, 124.883, 90.0]}, "face": "A bare cut whose top atoms have shifted to the lowest form that was found within its own cell. The learned potentials PET-MAD and PET-OMat searched each of this plane's 8 cuts for such forms, and DFT relaxed their lowest few. Such a form can have a whole layer shifted, or atoms exchanged. Another cut was the lowest before that search, but in deeper slabs this form lies 0.21 J/m² (about 13% of the plane's surface energy) under it in r²SCAN. There was no search for a wider reconstruction. It has Al and Cu outermost. Those cuts are all between whole layers. A face with only part of its top layer wasn't among them, and can be lower.", "method": "Plane-wave PAW DFT, in a periodic slab of 75 atoms, 7.3 Å thick, with its lowest layers held, about 15 Å of vacuum and a dipole correction, at the perfect crystal's lattice at 0 K, with no spin–orbit coupling or zero-point energy. The learned potential PET-MAD proposed the starting structures, and gives none of the values. Structures and vibrations are r²SCAN's, without spin, with 0.25 eV of Gaussian smearing and k-points about 0.18 Å⁻¹ apart. Energies are single points on an interpolated mesh that is twice as fine, extrapolated from 0.15 eV of smearing to none, each with a search for lower electronic and magnetic states at 0.27 Å⁻¹. PBEsol and RPBE take those structures, scaled to their own volumes of the crystal. The smooth cutoff's middle is 450 eV in r²SCAN and 360 eV in the others. The vibrations of form 2, form 4, form 3, form 6, form 7, form 5, the saddle of hop 7, the saddle of hop 8, the saddle of hop 9, the saddle of hop 10, the saddle of hop 11, the saddle of hop 12 and the saddle of hop 20 were run separately, in 77 minutes on an H100, and aren't among its listed runs.", "lab_check": "This method missed its lab check. The main method differed from 11 measured barriers of a metal's own adatom, on faces of Al, Cu, Ir, Rh and W, by 22% on average (9 too high), and gave no value for 1 more. Our limit for passing is 20%. Vacancies, formation energies and compounds' faces are unchecked.", "our_tests": "In r²SCAN, on pure metals, larger slabs moved 47 defects' easiest barriers on average by 5% of their mean size (0.29 eV at most, and 8 by over 10%), their formation energies by 10% (0.22 eV, and 22), and 39 activation energies by 4% (0.28 eV, and 7). Denser k-points moved barriers and activation energies by under 1% on average, and δD's prefactor by up to twofold. Compounds' faces weren't tested so. A search can miss a lower form or route. ", "about": "As this defect travels it carries 1 Cu atom with it. A migration barrier is the highest saddle of the lowest route found on which the defect advances without end, over the lowest form that has the same atoms, which needn't lie on that route. How much it carries depends on its number too, so the activation energy adds its formation energy, with atoms taken from or given to the bulk. That is an effective energy at 300 °C, with the chemical potentials that the bulk's single defects set at the exact composition. δD is its number per area in equilibrium, with its vibrations' entropy, times its diffusion coefficient and an atom's volume, on a terrace with no steps or thermal expansion. Neither δD nor the activation energy is given where it forms for under 0.15 eV in this slab, since a face with so cheap a defect wouldn't stay in this form. Rates are from classical harmonic transition-state theory, with the forms in equilibrium with each other, and are poor for barriers under about 0.15 eV. All methods use r²SCAN's vibrations of all the free atoms, in which any mode under 0.9 THz counts as that, but for a saddle's unstable one. Diffusion is that of a walk on the listed hops. A hop with no prefactor of its own takes that of r²SCAN's limiting one, and a form with no vibrations of its own takes the entropy of r²SCAN's lowest. The walk's count of parallel paths can be threefold off. The temperatures stand for a working chip, an accelerated test and the hottest step in making its wiring, at zero pressure. The current's force isn't calculated here. Lengths are in Å, volumes in Å³, charges in e and moments in μB. Bader charges are rough, and are left out where the program found their basins unstable.", "search": {"about": "The potential tried the extra atom's hops, alone and in exchange with a neighbour. The defect could have at most two further misplaced atoms or empty sites, within about 5 Å, and no deeper than 1.6 Å. That width left out its displaced neighbours. A second search, from another seed, went on from the first. It sought no saddle over 7 eV. r²SCAN screened the likely hops by single points, and refined the lowest routes by climbing-image elastic bands.", "on the potential": {"forms": 16, "elastic bands": 448}, "in r²SCAN": {"single points": 55, "relaxations": 18, "elastic bands": 28}}, "supercell": [[10.164, -5.9908, 0.0], [10.164, 5.9908, 0.0], [0.0, 0.0, 23.0]], "top layers of the clean face, in r²SCAN": {"Al": {"mean Bader charge": 1.37}, "Cu": {"mean Bader charge": -1.8}}, "forms, with energies over each method's lowest": [{"form": 1, "energy, eV": {"r²SCAN": 0.0, "PBEsol": 0.0, "RPBE": 0.0}, "in r²SCAN": {"parts": [{"part": "Cu adatom", "height over the top": 0.46, "straight beneath": "no atom", "neighbours": {"Al": "1 at 2.33, 2 at 2.44, 1 at 2.55", "Cu": "1 at 2.68, 2 at 2.73"}, "Bader charge": -1.01}], "structure": {"elements, in order": "Al20Cu15Al20Cu21", "positions": [[14.2296, -3.4002, 6.6967], [14.2296, -0.389, 7.2059], [12.1968, -1.4691, 8.8912], [4.0656, 1.5421, 9.4004], [8.1312, 2.5906, 6.6967], [18.2952, -0.389, 7.2059], [16.2624, -1.4691, 8.8912], [8.1312, 1.5421, 9.4004], [12.1968, 2.5906, 6.6967], [2.0328, -0.389, 7.2059], [10.164, 4.5217, 8.8912], [12.1968, 1.5421, 9.4004], [6.0984, -3.4002, 6.6967], [6.0984, -0.389, 7.2059], [4.0656, -1.4691, 8.8912], [16.2624, 1.5421, 9.4004], [10.164, -3.4002, 6.6967], [10.164, -0.389, 7.2059], [8.1312, -1.4691, 8.8912], [10.164, -4.4487, 9.4004], [12.1968, -1.9161, 6.5], [12.1968, -3.9244, 8.0486], [2.0328, 0.0581, 9.5971], [16.2624, -1.9161, 6.5], [6.0984, 2.0664, 8.0486], [6.0984, 0.0581, 9.5971], [10.164, 4.0747, 6.5], [10.164, 2.0664, 8.0486], [10.164, 0.0581, 9.5971], [4.0656, -1.9161, 6.5], [14.2296, 2.0664, 8.0486], [14.2296, 0.0581, 9.5971], [8.1312, -1.9161, 6.5], [8.1312, -3.9244, 8.0486], [18.2952, 0.0581, 9.5971], [14.2354, -1.9939, 11.0136], [2.033, 0.607, 11.9996], [12.1968, -2.6195, 13.034], [4.0981, -0.1174, 13.9122], [8.1183, 4.0182, 10.9472], [6.0675, 0.6462, 12.2214], [6.099, 3.3498, 12.9463], [8.1092, -0.0805, 13.8127], [12.1968, 4.0145, 10.9604], [10.1629, 0.6283, 12.2136], [10.1697, 3.3448, 12.9496], [12.1969, -0.056, 13.8339], [6.1114, -1.9726, 10.9472], [14.2308, 0.6282, 12.2134], [14.224, 3.3448, 12.9496], [16.2843, -0.0805, 13.8127], [10.1582, -1.9938, 11.0135], [18.3261, 0.6461, 12.2215], [8.1307, -2.641, 12.9462], [10.1319, 5.8734, 13.9118], [12.1967, -3.3964, 10.5451], [12.1968, -0.4252, 11.1346], [4.0291, 2.0395, 12.6453], [12.1969, 4.5537, 13.5354], [6.1052, 2.5369, 10.5308], [16.2652, -0.4107, 11.1415], [8.1263, 2.0244, 12.3884], [6.1008, -1.4794, 13.5081], [10.1613, 2.5415, 10.549], [10.1427, 5.5464, 11.1541], [12.1968, 2.0173, 12.3918], [10.1493, -1.4355, 13.5609], [14.2323, 2.5415, 10.549], [4.087, -0.4445, 11.1541], [16.2674, 2.0244, 12.3884], [14.2445, -1.4355, 13.5609], [8.1244, -3.454, 10.5308], [8.1284, -0.4107, 11.1415], [10.2006, -3.9515, 12.6446], [8.129, 4.5115, 13.5081], [2.0331, 1.1411, 14.2681]]}}}, {"form": 2, "energy, eV": {"r²SCAN": 0.11, "PBEsol": 0.06, "RPBE": 0.19}, "in r²SCAN": {"parts": [{"part": "Cu on Al's site", "site's depth under the top": 0.9}, {"part": "Al adatom", "height over the top": 0.68, "straight beneath": "Cu, 6.4 down", "neighbours": {"Cu": "1 at 2.52, 2 at 2.74", "Al": "1 at 2.68, 2 at 2.74"}}], "the parts' distances from each other, from an antisite's lattice site": [2.26], "its vibrations' entropy over form 1's, in k": 1.0, "its share of these defects at 300 °C": 0.19}}, {"form": 3, "energy, eV": {"r²SCAN": 0.13, "PBEsol": 0.08, "RPBE": 0.24}, "in r²SCAN": {"parts": [{"part": "Cu on Al's site", "site's depth under the top": 0.9}, {"part": "Al adatom", "height over the top": 0.63, "straight beneath": "no atom", "neighbours": {"Cu": "1 at 2.41, 1 at 2.52, 1 at 2.56", "Al": "1 at 2.55, 1 at 2.94"}}], "the parts' distances from each other, from an antisite's lattice site": [2.48], "its vibrations' entropy over form 1's, in k": -0.7, "its share of these defects at 300 °C": 0.05}}, {"form": 4, "energy, eV": {"r²SCAN": 0.14, "PBEsol": 0.12, "RPBE": 0.08}, "in r²SCAN": {"parts": [{"part": "Cu on Al's site", "site's depth under the top": 0.0}, {"part": "Al adatom", "height over the top": 1.14, "straight beneath": "Al, 2.8 down", "neighbours": {"Al": "2 at 2.59, 1 at 2.75, 1 at 2.83", "Cu": "1 at 2.85"}}], "the parts' distances from each other, from an antisite's lattice site": [5.04], "its vibrations' entropy over form 1's, in k": -0.4, "its share of these defects at 300 °C": 0.03}}, {"form": 5, "energy, eV": {"r²SCAN": 0.17, "PBEsol": 0.13, "RPBE": 0.18}, "in r²SCAN": {"parts": [{"part": "Cu on Al's site", "site's depth under the top": 0.0}, {"part": "Al adatom", "height over the top": 0.85, "straight beneath": "Cu, 2.6 down", "neighbours": {"Cu": "1 at 2.41, 1 at 2.62", "Al": "1 at 2.54, 2 at 2.81"}}], "the parts' distances from each other, from an antisite's lattice site": [4.28], "its vibrations' entropy over form 1's, in k": -0.9, "its share of these defects at 300 °C": 0.02}}, {"form": 6, "energy, eV": {"r²SCAN": 0.17, "PBEsol": 0.09, "RPBE": 0.26}, "in r²SCAN": {"parts": [{"part": "Cu on Al's site", "site's depth under the top": 1.6}, {"part": "Al adatom", "height over the top": 0.83, "straight beneath": "Cu, 2.6 down", "neighbours": {"Cu": "1 at 2.43, 1 at 2.63", "Al": "1 at 2.54, 1 at 2.80, 1 at 2.84"}}], "the parts' distances from each other, from an antisite's lattice site": [3.59], "its vibrations' entropy over form 1's, in k": -0.3, "its share of these defects at 300 °C": 0.03}}, {"form": 7, "energy, eV": {"r²SCAN": 0.2, "PBEsol": 0.14, "RPBE": 0.19}, "in r²SCAN": {"parts": [{"part": "Cu on Al's site", "site's depth under the top": 0.0}, {"part": "Al adatom", "height over the top": 1.03, "straight beneath": "Al, 2.7 down", "neighbours": {"Cu": "1 at 2.45, 1 at 2.65", "Al": "1 at 2.66, 2 at 2.74"}}], "the parts' distances from each other, from an antisite's lattice site": [2.29], "its vibrations' entropy over form 1's, in k": 0.4, "its share of these defects at 300 °C": 0.03}}, {"form": 8, "energy, eV": {"r²SCAN": 0.28, "PBEsol": 0.24, "RPBE": 0.26}, "in r²SCAN": {"parts": [{"part": "Cu adatom", "height over the top": 0.49, "straight beneath": "Cu, 2.3 down", "neighbours": {"Cu": "1 at 2.37, 1 at 2.45", "Al": "1 at 2.41, 2 at 2.60"}}]}}, {"form": 9, "energy, eV": {"r²SCAN": 0.32, "PBEsol": 0.22, "RPBE": 0.33}, "in r²SCAN": {"parts": [{"part": "Cu on Al's site", "site's depth under the top": 0.0}, {"part": "Al adatom", "height over the top": 0.71, "straight beneath": "Cu, 2.5 down", "neighbours": {"Cu": "1 at 2.40, 2 at 2.55", "Al": "2 at 2.89"}}], "the parts' distances from each other, from an antisite's lattice site": [2.23]}}, {"form": 10, "energy, eV": {"r²SCAN": 0.41, "PBEsol": 0.33, "RPBE": 0.44}, "in r²SCAN": {"parts": [{"part": "Al vacancy", "site's depth under the top": 0.0}, {"part": "Cu on Al's site", "site's depth under the top": 0.9}, {"part": "Al adatom", "height over the top": 0.68, "straight beneath": "no atom", "neighbours": {"Cu": "1 at 2.47, 1 at 2.51, 1 at 2.57", "Al": "1 at 2.58, 1 at 2.80, 1 at 3.01"}}, {"part": "Al adatom", "height over the top": 0.68, "straight beneath": "no atom", "neighbours": {"Cu": "1 at 2.47, 1 at 2.51, 1 at 2.57", "Al": "1 at 2.58, 1 at 2.80, 1 at 3.01"}}], "the parts' distances from each other, from an antisite's lattice site": [2.69, 3.97, 3.97, 2.35, 2.36, 2.8]}}, {"form": 11, "energy, eV": {"r²SCAN": 0.73, "PBEsol": 0.6, "RPBE": 0.61}, "in r²SCAN": {"parts": [{"part": "Cu vacancy", "site's depth under the top": 0.3}, {"part": "Cu on Al's site", "site's depth under the top": 0.0}, {"part": "Al adatom", "height over the top": 0.72, "straight beneath": "Cu, 2.6 down", "neighbours": {"Cu": "1 at 2.42, 1 at 2.44, 1 at 2.57, 1 at 2.61", "Al": "1 at 2.73, 1 at 2.80"}}, {"part": "Cu adatom", "height over the top": 0.63, "straight beneath": "no atom", "neighbours": {"Al": "1 at 2.38, 2 at 2.42, 1 at 2.54", "Cu": "1 at 2.57, 1 at 2.81"}}], "the parts' distances from each other, from an antisite's lattice site": [2.47, 4.3, 2.82, 2.33, 2.56, 2.42]}}, {"form": 12, "energy, eV": {"r²SCAN": 0.75, "PBEsol": 0.66, "RPBE": 0.63}, "in r²SCAN": {"parts": [{"part": "Al vacancy", "site's depth under the top": 0.0}, {"part": "Al adatom", "height over the top": 0.88, "straight beneath": "no atom", "neighbours": {"Cu": "1 at 2.53, 1 at 2.54, 1 at 2.64", "Al": "1 at 2.58, 1 at 2.68, 1 at 3.06"}}, {"part": "Cu adatom", "height over the top": 0.54, "straight beneath": "no atom", "neighbours": {"Cu": "1 at 2.42, 1 at 2.54", "Al": "2 at 2.45, 1 at 2.53, 1 at 2.78"}}], "the parts' distances from each other": [4.05, 3.98, 2.53]}}, {"form": 13, "energy, eV": {"r²SCAN": 0.81, "PBEsol": 0.73, "RPBE": 0.69}, "in r²SCAN": {"parts": [{"part": "Cu vacancy", "site's depth under the top": 0.3}, {"part": "Cu on Al's site", "site's depth under the top": 0.0}, {"part": "Al adatom", "height over the top": 1.02, "straight beneath": "Al, 2.7 down", "neighbours": {"Cu": "1 at 2.46, 1 at 2.47, 1 at 2.65", "Al": "1 at 2.63, 1 at 2.72, 1 at 3.03"}}, {"part": "Cu adatom", "height over the top": 0.54, "straight beneath": "no atom", "neighbours": {"Al": "1 at 2.35, 1 at 2.38, 1 at 2.55", "Cu": "1 at 2.44, 1 at 2.54, 1 at 2.83"}}], "the parts' distances from each other, from an antisite's lattice site": [2.47, 4.57, 2.8, 2.18, 2.51, 3.85], "other atoms far off any site, with that distance": [["Cu", 1.18]]}}, {"form": 14, "energy, eV": {"r²SCAN": 0.93, "PBEsol": 0.88, "RPBE": 0.84}, "in r²SCAN": {"parts": [{"part": "Al vacancy", "site's depth under the top": 0.0}, {"part": "Cu on Al's site", "site's depth under the top": 0.9}, {"part": "Al adatom", "height over the top": 0.57, "straight beneath": "Cu, 3.8 down", "neighbours": {"Cu": "1 at 2.29, 1 at 2.72, 1 at 2.77, 1 at 2.88, 1 at 2.95", "Al": "1 at 2.54, 1 at 2.86"}}, {"part": "Al adatom", "height over the top": 1.59, "straight beneath": "Al, 3.1 down", "neighbours": {"Al": "1 at 2.54, 1 at 2.58, 1 at 2.60, 1 at 3.17", "Cu": "1 at 2.56"}}], "the parts' distances from each other, from an antisite's lattice site": [2.69, 3.45, 5.94, 1.67, 4.01, 2.54], "other atoms far off any site, with that distance": [["Cu", 0.65]]}}, {"form": 15, "energy, eV": {"r²SCAN": 0.98, "PBEsol": 1.0, "RPBE": 0.86}, "in r²SCAN": {"parts": [{"part": "Cu adatom", "height over the top": 1.25, "straight beneath": "Al, 6.2 down", "neighbours": {"Al": "1 at 2.31, 1 at 2.38", "Cu": "2 at 2.51"}}]}}], "hops, with energies likewise": [{"hop": 1, "from form": 2, "to form": 3, "moves": ["Al goes 1.79 Å"], "saddle, eV": {"r²SCAN": 0.3, "PBEsol": 0.2, "RPBE": 0.38}}, {"hop": 2, "from form": 7, "to form": 9, "moves": ["Al goes 2.16 Å"], "saddle, eV": {"r²SCAN": 0.53, "PBEsol": 0.42, "RPBE": 0.51}}, {"hop": 3, "from form": 8, "to form": 1, "moves": ["Cu goes 2.31 Å"], "saddle, eV": {"r²SCAN": 0.55, "PBEsol": 0.53, "RPBE": 0.47}, "r²SCAN Vineyard prefactor from form 1, THz": 1.1}, {"hop": 4, "from form": 4, "to form": 5, "moves": ["Al goes 2.44 Å"], "saddle, eV": {"r²SCAN": 0.6, "PBEsol": 0.54}}, {"hop": 5, "from form": 4, "to form": 14, "moves": ["Cu goes 2.09 Å, from Al's site to Al's site", "Al goes 1.29 Å, from Al's site to off the sites"], "saddle, eV": {"r²SCAN": 1.01, "PBEsol": 0.95, "RPBE": 0.88}}, {"hop": 6, "from form": 9, "to form": 11, "moves": ["Cu goes 2.88 Å, from Cu's site to off the sites"], "saddle, eV": {"r²SCAN": 1.02, "PBEsol": 0.88, "RPBE": 0.91}}, {"hop": 7, "from form": 1, "to form": 13, "moves": ["Cu goes 2.2 Å, from Cu's site to Al's site", "Al goes 2.11 Å, from Al's site to off the sites"], "saddle, eV": {"r²SCAN": 1.1, "PBEsol": 0.95, "RPBE": 0.95}, "r²SCAN Vineyard prefactor from form 1, THz": 75.0}, {"hop": 8, "from form": 11, "to form": 13, "moves": ["Al goes 2.09 Å", "Cu goes 1.66 Å, from Cu's site to off the sites"], "saddle, eV": {"r²SCAN": 1.11, "PBEsol": 0.96, "RPBE": 0.97}, "r²SCAN Vineyard prefactor from form 1, THz": 72.0}, {"hop": 9, "from form": 2, "to form": 14, "moves": ["Al goes 3.4 Å, from Al's site to off the sites", "Al goes 1.77 Å"], "saddle, eV": {"r²SCAN": 1.15, "PBEsol": 1.06, "RPBE": 1.05}, "r²SCAN Vineyard prefactor from form 1, THz": 28.0}, {"hop": 10, "from form": 5, "to form": 7, "moves": ["Al goes 4.62 Å"], "saddle, eV": {"r²SCAN": 1.14, "PBEsol": 1.09, "RPBE": 1.07}, "r²SCAN Vineyard prefactor from form 1, THz": 5.2}, {"hop": 11, "from form": 3, "to form": 12, "moves": ["Al goes 2.4 Å, from Al's site to Al's site", "Cu goes 2.39 Å, from Al's site to off the sites"], "saddle, eV": {"r²SCAN": 1.19, "PBEsol": 1.04, "RPBE": 0.99}, "r²SCAN Vineyard prefactor from form 1, THz": 19.0}, {"hop": 12, "from form": 7, "to form": 15, "moves": ["Cu goes 2.18 Å, from Al's site to off the sites", "Al goes 2.15 Å, from off the sites to Al's site"], "saddle, eV": {"r²SCAN": 1.19, "PBEsol": 1.13, "RPBE": 1.02}, "r²SCAN Vineyard prefactor from form 1, THz": 13.0}, {"hop": 13, "from form": 12, "to form": 8, "moves": ["Al goes 2.55 Å, from Al's site to Al's site", "Al goes 2.46 Å, from off the sites to Al's site"], "saddle, eV": {"r²SCAN": 1.22, "PBEsol": 1.08, "RPBE": 1.05}, "r²SCAN Vineyard prefactor from form 1, THz": 28.0}, {"hop": 14, "from form": 1, "to form": 7, "moves": ["Cu goes 2.55 Å, from off the sites to Al's site", "Al goes 2.22 Å, from Al's site to off the sites"], "saddle, eV": {"r²SCAN": 1.24, "PBEsol": 1.13, "RPBE": 1.05}}, {"hop": 15, "from form": 3, "to form": 10, "moves": ["Al goes 3.89 Å, from Al's site to off the sites"], "saddle, eV": {"r²SCAN": 1.31, "PBEsol": 1.2, "RPBE": 1.23}}, {"hop": 16, "from form": 5, "to form": 10, "moves": ["Cu goes 2.52 Å, from Al's site to Al's site", "Al goes 2.31 Å, from Al's site to off the sites"], "saddle, eV": {"r²SCAN": 1.28, "PBEsol": 1.14, "RPBE": 1.11}}, {"hop": 17, "from form": 15, "to form": 8, "moves": ["Cu goes 2.92 Å"], "saddle, eV": {"r²SCAN": 1.32, "PBEsol": 1.31, "RPBE": 1.14}, "r²SCAN Vineyard prefactor from form 1, THz": 3.3}, {"hop": 18, "from form": 15, "to form": 2, "moves": ["Al goes 2.32 Å, from Al's site to off the sites", "Cu goes 2.4 Å, from off the sites to Al's site"], "saddle, eV": {"r²SCAN": 1.3, "PBEsol": 1.3, "RPBE": 1.08}, "r²SCAN Vineyard prefactor from form 1, THz": 32.0}, {"hop": 19, "from form": 15, "to form": 1, "moves": ["Cu goes 3.66 Å"], "saddle, eV": {"r²SCAN": 1.36, "PBEsol": 1.38, "RPBE": 1.16}}, {"hop": 20, "from form": 8, "to form": 1, "moves": ["Cu goes 2.6 Å, from Cu's site to off the sites", "Cu goes 2.44 Å, from off the sites to Cu's site"], "saddle, eV": {"r²SCAN": 1.4, "PBEsol": 1.32, "RPBE": 1.13}, "r²SCAN Vineyard prefactor from form 1, THz": 4.9}], "directions": {"along [0-10]": {"the hops in one period of r²SCAN's route, each in some orientation and sense": [3, 3], "limiting hop": {"r²SCAN": 3, "PBEsol": 3, "RPBE": 3}, "migration barrier, eV": {"r²SCAN": 0.55, "PBEsol": 0.53, "RPBE": 0.47, "spread": "0.08 eV, or 15% of their mean size"}, "activation energy, with its formation, eV": {"r²SCAN": 1.31, "PBEsol": 1.3, "RPBE": 0.99, "spread": "0.32 eV, or 27% of their mean size"}, "rates": {"r²SCAN unstable mode, i THz": 2.0, "r²SCAN Vineyard prefactor from form 1, in the fixed cell, THz": 1.1, "log10 of the passages over one such saddle each way, per second, over the number of defects in the lowest form": {"100 °C": {"r²SCAN": 4.7, "PBEsol": 4.8, "RPBE": 5.7, "spread": 1.0}, "300 °C": {"r²SCAN": 7.2, "PBEsol": 7.4, "RPBE": 7.9, "spread": 0.7}, "400 °C": {"r²SCAN": 8.0, "PBEsol": 8.1, "RPBE": 8.5, "spread": 0.5}}}, "log10 of the defect's own diffusion coefficient at 300 °C, in cm²/s": {"r²SCAN": -8.0, "PBEsol": -8.2, "RPBE": -7.3}, "log10 of δD, in cm³/s": {"100 °C": {"r²SCAN": -27.9, "PBEsol": -27.8, "RPBE": -23.5, "spread": 4.4}, "300 °C": {"r²SCAN": -21.7, "PBEsol": -21.7, "RPBE": -18.9, "spread": 2.8}, "400 °C": {"r²SCAN": -20.0, "PBEsol": -20.0, "RPBE": -17.6, "spread": 2.4}}, "limiting saddle, in r²SCAN": {"moving atoms": [{"element": "Cu", "off the straight line": 0.2, "neighbours": {"Al": "1 at 2.37, 1 at 2.42, 1 at 2.62", "Cu": "1 at 2.43, 1 at 2.95"}, "Bader charge": -0.75}], "structure": {"elements, in order": "Al20Cu15Al20Cu21", "positions": [[14.2296, -3.4002, 6.6967], [14.2296, -0.389, 7.2059], [12.1968, -1.4691, 8.8912], [4.0656, 1.5421, 9.4004], [8.1312, 2.5906, 6.6967], [18.2952, -0.389, 7.2059], [16.2624, -1.4691, 8.8912], [8.1312, 1.5421, 9.4004], [12.1968, 2.5906, 6.6967], [2.0328, -0.389, 7.2059], [10.164, 4.5217, 8.8912], [12.1968, 1.5421, 9.4004], [6.0984, -3.4002, 6.6967], [6.0984, -0.389, 7.2059], [4.0656, -1.4691, 8.8912], [16.2624, 1.5421, 9.4004], [10.164, -3.4002, 6.6967], [10.164, -0.389, 7.2059], [8.1312, -1.4691, 8.8912], [10.164, -4.4487, 9.4004], [12.1968, -1.9161, 6.5], [12.1968, -3.9244, 8.0486], [2.0328, 0.0581, 9.5971], [16.2624, -1.9161, 6.5], [6.0984, 2.0664, 8.0486], [6.0984, 0.0581, 9.5971], [10.164, 4.0747, 6.5], [10.164, 2.0664, 8.0486], [10.164, 0.0581, 9.5971], [4.0656, -1.9161, 6.5], [14.2296, 2.0664, 8.0486], [14.2296, 0.0581, 9.5971], [8.1312, -1.9161, 6.5], [8.1312, -3.9244, 8.0486], [18.2952, 0.0581, 9.5971], [14.2387, -1.9388, 10.9548], [2.0454, 0.6177, 12.2374], [12.1673, -2.5513, 12.8326], [4.1294, -0.176, 13.9416], [8.1387, 4.0274, 10.9652], [6.1112, 0.5967, 12.2062], [6.0947, 3.3515, 12.9296], [8.1165, -0.0969, 13.8255], [12.1929, 4.0232, 10.9569], [10.1558, 0.6282, 12.2183], [10.1638, 3.3318, 12.9482], [12.1843, -0.0593, 13.8545], [6.1019, -1.9843, 10.9459], [14.2292, 0.5907, 12.245], [14.2311, 3.3119, 12.9663], [16.2555, -0.1195, 13.8295], [10.1503, -1.9756, 10.9552], [18.3043, 0.6188, 12.2354], [8.1446, -2.6593, 12.9379], [10.1755, 5.8819, 13.8355], [12.1959, -3.4705, 10.5334], [12.1934, -0.3977, 11.1395], [4.1037, 2.0091, 12.2513], [12.2, 4.486, 13.509], [6.1056, 2.5354, 10.5411], [16.2708, -0.3943, 11.1336], [8.1245, 2.0228, 12.4142], [6.1188, -1.5124, 13.5064], [10.1634, 2.5343, 10.5417], [10.1719, 5.5889, 11.1404], [12.1992, 2.0043, 12.3771], [10.1456, -1.4464, 13.5394], [14.2281, 2.5302, 10.5601], [4.0623, -0.4192, 11.1761], [16.261, 2.0061, 12.417], [14.2032, -1.5287, 13.6174], [8.1246, -3.4686, 10.5387], [8.1346, -0.4212, 11.1374], [10.1742, -3.9756, 12.4229], [8.1335, 4.5087, 13.5291], [2.9438, 1.828, 14.3768]]}}}, "across [0-10]": {"the hops in one period of r²SCAN's route, each in some orientation and sense": [13, 3, 7, 8, 6, 2, 10, 4, 5, 9, 1, 11], "limiting hop": {"r²SCAN": 13, "PBEsol": 10, "RPBE": 10}, "migration barrier, eV": {"r²SCAN": 1.22, "PBEsol": 1.09, "RPBE": 1.07, "spread": "0.15 eV, or 13% of their mean size"}, "activation energy, with its formation, eV": {"r²SCAN": 1.98, "PBEsol": 1.86, "RPBE": 1.59, "spread": "0.39 eV, or 22% of their mean size"}, "rates": {"r²SCAN unstable mode, i THz": 2.0, "r²SCAN Vineyard prefactor from form 1, in the fixed cell, THz": 28.0, "prefactor in a method with another limiting hop or lowest form, from r²SCAN's vibrations of those, as used, THz": {"PBEsol": 5.2, "RPBE": 5.2}, "log10 of the passages over one such saddle each way, per second, over the number of defects in the lowest form": {"100 °C": {"r²SCAN": -3.0, "PBEsol": -2.0, "RPBE": -1.7, "spread": 1.3}, "300 °C": {"r²SCAN": 2.7, "PBEsol": 3.1, "RPBE": 3.3, "spread": 0.6}, "400 °C": {"r²SCAN": 4.3, "PBEsol": 4.6, "RPBE": 4.7, "spread": 0.4}}}, "log10 of the defect's own diffusion coefficient at 300 °C, in cm²/s": {"r²SCAN": -12.1, "PBEsol": -11.6, "RPBE": -10.6}, "log10 of δD, in cm³/s": {"100 °C": {"r²SCAN": -35.0, "PBEsol": -33.8, "RPBE": -29.7, "spread": 5.3}, "300 °C": {"r²SCAN": -25.8, "PBEsol": -25.1, "RPBE": -22.3, "spread": 3.5}, "400 °C": {"r²SCAN": -23.2, "PBEsol": -22.6, "RPBE": -20.2, "spread": 3.0}}, "limiting saddle, in r²SCAN": {"moving atoms": [{"element": "Al", "off the straight line": 0.08, "neighbours": {"Cu": "2 at 2.33, 1 at 2.53", "Al": "1 at 2.71, 1 at 2.74, 1 at 2.98"}}, {"element": "Al", "off the straight line": 0.29, "neighbours": {"Cu": "1 at 2.41, 1 at 2.49, 1 at 2.55", "Al": "1 at 2.81, 1 at 2.84, 1 at 2.98"}}], "structure": {"elements, in order": "Al20Cu15Al20Cu21", "positions": [[14.2296, -3.4002, 6.6967], [14.2296, -0.389, 7.2059], [12.1968, -1.4691, 8.8912], [4.0656, 1.5421, 9.4004], [8.1312, 2.5906, 6.6967], [18.2952, -0.389, 7.2059], [16.2624, -1.4691, 8.8912], [8.1312, 1.5421, 9.4004], [12.1968, 2.5906, 6.6967], [2.0328, -0.389, 7.2059], [10.164, 4.5217, 8.8912], [12.1968, 1.5421, 9.4004], [6.0984, -3.4002, 6.6967], [6.0984, -0.389, 7.2059], [4.0656, -1.4691, 8.8912], [16.2624, 1.5421, 9.4004], [10.164, -3.4002, 6.6967], [10.164, -0.389, 7.2059], [8.1312, -1.4691, 8.8912], [10.164, -4.4487, 9.4004], [12.1968, -1.9161, 6.5], [12.1968, -3.9244, 8.0486], [2.0328, 0.0581, 9.5971], [16.2624, -1.9161, 6.5], [6.0984, 2.0664, 8.0486], [6.0984, 0.0581, 9.5971], [10.164, 4.0747, 6.5], [10.164, 2.0664, 8.0486], [10.164, 0.0581, 9.5971], [4.0656, -1.9161, 6.5], [14.2296, 2.0664, 8.0486], [14.2296, 0.0581, 9.5971], [8.1312, -1.9161, 6.5], [8.1312, -3.9244, 8.0486], [18.2952, 0.0581, 9.5971], [14.1675, -1.8932, 11.1175], [2.0338, 0.5819, 12.1571], [11.5552, -3.6265, 14.2711], [4.0023, -0.0847, 13.9183], [8.1305, 3.9931, 10.9523], [6.1178, 0.5648, 12.2124], [6.067, 3.2333, 13.0154], [8.1077, -0.1743, 13.8213], [12.1771, 3.995, 10.9095], [10.1919, 0.543, 12.3447], [10.1716, 3.2898, 12.9724], [12.2432, -0.8151, 13.5566], [6.1239, -1.98, 10.9354], [14.2158, 0.5923, 12.3504], [14.2071, 3.3058, 12.9695], [16.4078, -0.0002, 13.857], [10.1919, -1.9389, 10.9853], [18.3086, 0.5915, 12.151], [8.0734, -2.724, 12.914], [10.1916, 5.9206, 13.9], [12.1842, -3.4149, 10.6161], [12.1933, -0.3218, 11.078], [4.1036, 1.8636, 11.9429], [12.181, 4.4676, 13.4405], [6.1124, 2.5646, 10.5423], [16.2349, -0.4521, 11.1757], [8.1392, 1.9847, 12.4204], [6.052, -1.5034, 13.519], [10.152, 2.4876, 10.5657], [10.1663, 5.5324, 11.1545], [12.1888, 1.9883, 12.3024], [10.0749, -1.6701, 13.5804], [14.2347, 2.5154, 10.5648], [4.0726, -0.5311, 11.1632], [16.2462, 1.9938, 12.3178], [14.4843, -1.372, 13.7891], [8.1395, -3.4454, 10.5086], [8.1613, -0.4038, 11.1311], [10.1514, -4.0055, 12.2463], [8.1521, 4.4929, 13.4914], [3.7992, 2.3378, 14.2541]]}}}}, "for reference, copper's adatom on (111), calculated alike": {"migration barrier, eV": {"r²SCAN": 0.05, "PBEsol": 0.05, "RPBE": 0.05}, "activation energy, with its formation, eV": {"r²SCAN": 0.94, "PBEsol": 0.99, "RPBE": 0.75}}, "doubts": ["Some of these results are doubtful; see the notes after them."], "notes_on_the_results": {"doubts": ["In r²SCAN the Cu vacancy on (20-1) forms for under 0.15 eV, so in equilibrium this face wouldn't stay in this form."]}, "run_times": ["r²SCAN relaxation of the crystal, and its stresses in each functional, in the DFT code (10 atoms): 344 s on 16 vCPUs (AMD EPYC).", "r²SCAN relaxation of the clean face in the DFT code (15 atoms): 17 s on 16 vCPUs (AMD EPYC).", "r²SCAN relaxation, 18 runs (75 to 76 atoms): 11 to 25 s each on one H100.", "r²SCAN single point, with a search for lower electronic states, in the DFT code, 19 runs (75 to 76 atoms): 20 to 30 s each on one H100.", "PBEsol single point, with a search for lower electronic states, in the DFT code, 18 runs (75 to 76 atoms): 105 to 298 s each on 16 vCPUs (AMD EPYC, Intel Xeon).", "RPBE single point, with a search for lower electronic states, in the DFT code, 18 runs (75 to 76 atoms): 89 to 631 s each on 16 vCPUs (AMD EPYC, Intel Xeon).", "r²SCAN vibrations in the DFT code (75 atoms): 2,303 s on 16 vCPUs (Intel Xeon).", "search for forms and paths on a learned potential, 3 runs (76 atoms): 702 to 1,194 s each on 16 vCPUs (AMD EPYC, Intel Xeon).", "r²SCAN single points on proposed structures in the DFT code, 10 runs (76 atoms): 14 to 25 s each on one H100.", "r²SCAN climbing-image elastic band in the DFT code, 10 runs (76 atoms): 403 to 2,094 s each on 16 vCPUs (AMD EPYC, Intel Xeon).", "r²SCAN climbing-image elastic band in the DFT code, 18 runs (76 atoms): 24 to 69 s each on one H100.", "r²SCAN relaxation (76 atoms): 119 s on 16 vCPUs (Intel Xeon).", "r²SCAN single point, with a search for lower electronic states, in the DFT code, 17 runs (76 atoms): 210 to 772 s each on 16 vCPUs (AMD EPYC, Intel Xeon).", "r²SCAN vibrations, for some of the atoms, in the DFT code, 10 runs (76 atoms): 3,351 to 9,676 s each on 16 vCPUs (AMD EPYC, Intel Xeon).", "PBEsol single point, with a search for lower electronic states, in the DFT code, 18 runs (76 atoms): 13 to 29 s each on one H100.", "RPBE single point, with a search for lower electronic states, in the DFT code, 18 runs (76 atoms): 13 to 28 s each on one H100.", "r²SCAN vibrations, for some of the atoms, in the DFT code, 3 runs (76 atoms): 112 to 143 s each on one H100."]}